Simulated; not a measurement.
{"film": "amorphous In–Ga–Zn oxide (In:Ga:Zn = 3:1:1)", "defect": "one added H", "method": "Plane-wave PAW DFT in VASP 6.6.1, with the potentials In_d, Ga_d_GW, Zn, O and H, at 450 eV, in a periodic amorphous cell of about 72 metal atoms, made self-consistent at the one k-point (¼, ¼, ¼). Each run begins with a rough one in PBEsol, which in a charged cell gives a BRMIX warning, as it starts from neutral atoms. Every run is a single point at a structure that r²SCAN relaxed in our DFT code, in a cell that a learned potential had quenched. A defect's structure is a minimum from a search about one site. It needn't be the lowest there, nor its charge the stable one. The cell has one defect for about 100 O, and a uniform background cancels any charge. Its O are matched to the perfect film's by the least movement, which also names any vacant site, and a distance from the defect is from the nearest of that site and its H. r²SCAN and LAK are meta-GGAs, and HSE06 is a screened hybrid. A shift is a core electron's binding energy, as XPS sees it, less its element's mean in the perfect cell. An initial-state shift has no hole, and is that of the depth of r²SCAN's 1s level, for the metals too. A shift with the hole comes from the cost in total energy of taking an electron from one atom's O 1s, In 3d, Ga 2p or Zn 2p shell and out of the cell, while the valence electrons relax, without spin, and the atoms and the other core electrons are held. That cost less the 1s level's depth is set against its mean over eight O, or two atoms of that metal, drawn at random from the perfect cell, and the difference is added to the initial-state shift. A defect's cell is aligned with the perfect one on the levels of the half of the atoms that lie furthest from the defect. The atoms described are any hydroxyl's O, the nearest metal to any H on metal and, where electrons are trapped, the nearby metal or pair of metals whose spheres gain most s electrons in r²SCAN. Beside an H, those must also match the metals that hold the electrons in our DFT code. If that leaves no O or no metal, the most changed one is added, which is that within 4 Å whose 1s level the defect moves most, up or down. In, Ga and Zn count as bonded to O within 2.65, 2.35 and 2.5 Å, and to H within 2.45, 2.2 and 2.25, and H to O within 1.3.", "film's_making": "The film is modelled by 8 cubic, periodic and stoichiometric cells of 168 atoms, with no surface and no hydrogen of their own. A learned potential cooled each from a melt, at 10 K/ps from 1,900 to 700 K, at no pressure. r²SCAN relaxed the cells to zero pressure, though a cube keeps a shear stress of about 1 GPa, and aged them: it put a vacancy (neutral, and +2) or a proton at each O, or a hydride beside each metal atom, relaxed, undid that and relaxed again, and kept any form that was over 0.04 eV lower with no O–O or metal–metal bond. A wider search can still find lower ones. A sputtered or ALD film isn't made so, and its structure may differ.", "known_errors": "An initial-state shift can have the wrong sign beside a defect: in our first 450 or so defects, r²SCAN's hole added 0.4 to 1.0 eV at a hydroxyl, and took 0.3 to 1.0 eV from a metal with trapped electrons, 0.2 ± 0.1 from a hydride's metal and 0.1 ± 0.2 from an O beside a vacancy. Beside a charged defect that was alone, with no free carriers, the shifts would be roughly 0.2 eV higher for each positive charge and lower for each negative one, which can be 100% of them, and that isn't added. The few drawn atoms leave the zero of the shifts with a hole unsure by about 0.04 eV, or 8% of a shift of 0.5 eV. In five defects' cells, a cutoff of 600 eV or four k-points moved r²SCAN's shifts by at most 0.01 eV, or 2% of their mean size. Between gases, such shifts were within about 5% of those of PySCF with all electrons, though each metal had only two or three gases. No larger cell was tried, and no second code has repeated a film.", "lab_check": "Against hydroxyls' measured O 1s shifts in eight crystalline hydroxides and oxyhydroxides, r²SCAN's were 14% (0.16 eV) off on average, mostly too small, which passes our bar of 25%. LAK's and HSE06's were 12% off. In amorphous InGaZnO₄, ZnGa₂O₄ and ZnAl₂O₄, seven separations of O 1s from a metal's line, less the same in that metal's own oxide, were 92% (0.23 eV) off in r²SCAN, which misses that bar, though the sources themselves scatter by 0.1 to 0.3 eV. The shifts of metal–metal bonds in GaSe and InSe had the right sign and were 33% too small, but are too few for a test. No shift at a vacancy or a hydride was checked.", "series": "XPS shifts: added H atoms in amorphous In–Ga–Zn oxide (In:Ga:Zn = 3:1:1)", "cell": {"name": "cell 7, site 124", "atoms_with_no_defect": "In42 Ga14 Zn14 O98", "side_Å": 12.91, "film's_density_g/cm³": 6.27}, "charge": "+1", "hydrogen_is": "a hydroxyl", "atoms_within_4_Å_of_the_defect_or_described_below,_by_their_numbers_in_this_cell,_xyz_in_Å": "H 168: 0.00 0.00 0.00; O 134: -0.44 -0.67 0.58; O 90: 0.30 1.78 -0.70; Ga 49: 0.64 -2.26 0.50; Zn 67: -2.19 0.27 0.96; O 87: 1.56 -1.83 -1.15; Zn 65: 0.50 2.32 1.25; O 70: -0.89 1.39 2.28; O 125: 1.85 -1.32 1.82; In 30: 0.49 -0.06 2.92; In 29: -1.61 2.43 -1.42; O 71: -3.16 -1.15 -0.22; O 79: -0.82 -3.27 -0.65; O 162: 2.00 1.44 2.44; Zn 62: -2.18 -2.15 -1.63; O 109: -1.10 -1.44 -3.05; O 143: -3.11 1.71 -0.11; In 4: 1.34 2.23 -2.50; In 36: 0.87 -1.50 -3.23; In 6: 3.36 -0.72 -1.48; O 156: 2.14 0.20 -3.10; O 159: -0.54 2.05 -3.36", "atoms": [{"line": "O 1s of atom 134", "is": "a hydroxyl's O", "neighbours_(and_how_many_O_each_metal_has)": "Ga at 1.92 Å (6 O), Zn at 2.03 Å (5 O), In at 2.59 Å (6 O); H at 0.984 Å", "from_the_defect_Å": 0.98, "in_the_perfect_film": "Ga at 1.82 Å (5 O), Zn at 1.95 Å (5 O), In at 2.21 Å (6 O)", "moved_from_there_Å": 0.83, "initial-state_shift_in_r²SCAN_eV": 0.66, "of_which_the_change_from_the_perfect_film_eV": 1.21, "shift_with_the_hole_eV": {"r²SCAN": 1.44, "LAK": 1.56, "HSE06": 1.45}}, {"line": "In 3d of atom 30", "is": "the most changed metal within 4 Å", "neighbours": "O at 2.10, 2.12, 2.16, 2.16, 2.18 and 2.59 Å; nearest metal Zn at 2.90 Å", "from_the_defect_Å": 2.96, "in_the_perfect_film": "O at 2.13, 2.14, 2.18, 2.21, 2.21 and 2.22 Å; nearest metal Zn at 2.90 Å", "moved_from_there_Å": 0.07, "initial-state_shift_in_r²SCAN_eV": -0.22, "of_which_the_change_from_the_perfect_film_eV": 0.28, "shift_with_the_hole_eV": {"r²SCAN": -0.17, "LAK": -0.18, "HSE06": -0.19}}], "other_atoms_within_4_Å": {"columns": "the atom (and its neighbours), its distance from the defect in Å, its initial-state shift in r²SCAN, and the change in that from the perfect film, in eV", "rows": ["O 90 (In2Zn) 1.93 0.11 0.25", "Ga 49 (6 O, was 5 O) 2.40 0.30 0.28", "Zn 67 (5 O) 2.41 -0.11 0.24", "O 87 (In3Ga, was In2Ga) 2.67 0.19 0.34", "Zn 65 (4 O) 2.68 -0.23 0.21", "O 70 (In2Zn2) 2.81 -0.23 0.21", "O 125 (In2Ga2) 2.91 -0.15 0.22", "In 29 (6 O) 3.24 0.25 0.08", "O 71 (In2Zn2) 3.37 -0.02 0.15", "O 79 (InGaZn2) 3.43 0.30 0.09", "O 162 (In3Zn) 3.47 -0.44 0.15", "Zn 62 (4 O) 3.47 -0.45 0.04", "O 109 (In2Zn) 3.55 -0.04 0.30", "O 143 (In3Zn) 3.55 0.10 0.01", "In 4 (5 O) 3.61 0.54 0.07", "In 36 (4 O, was 5 O) 3.67 0.38 0.06", "In 6 (5 O) 3.75 0.43 0.12", "O 156 (In4) 3.77 0.83 0.13", "O 159 (In4) 3.97 0.19 0.07"]}, "initial-state_shifts_in_r²SCAN_of_the_cell's_97_O_other_than_a_hydroxyl's": {"mean_change_from_the_perfect_film_of_the_11_within_4_Å_eV": 0.17, "greatest_eV": {"here": 0.83, "at_the_same_sites_in_the_perfect_film": 0.7}, "number_over_+0.8_eV": {"here": 1, "at_the_same_sites_in_the_perfect_film": 0}}, "rough_addition_to_the_shifts_beside_the_defect_if_it_were_alone,_with_no_background_or_free_carriers,_as_a_point_charge_in_the_film's_calculated_static_permittivity_eV": 0.19, "mean_seconds_for_one_hole_on_16_vCPUs,_with_the_last_two_starting_from_r²SCAN's_orbitals": {"the start in PBEsol": 296, "r²SCAN": 504, "LAK": 742, "HSE06": 2905}, "run_times": ["r²SCAN ground state, with core levels and field gradients, in VASP, 2 runs (168 to 169 atoms): 625 to 632 s each on 16 vCPUs (AMD EPYC, Intel Xeon).", "single points with a core hole in r²SCAN, then LAK, then HSE06, in VASP, 2 runs (169 atoms): 4,246 to 4,652 s each on 16 vCPUs (AMD EPYC, Intel Xeon).", "LAK ground state, with core levels and field gradients, in VASP (169 atoms): 788 s on 16 vCPUs (AMD EPYC).", "HSE06 ground state, with core levels and field gradients, in VASP (169 atoms): 3,328 s on 16 vCPUs (AMD EPYC)."]}